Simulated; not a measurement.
{"formula": "MgHgSe2", "space_group": "P3m1", "property": "surface energy and band edges", "of": {"face": "(1 0 -1 0)", "terminations": ["MgSe, with HgSe at 1.23 Å beneath it as cut", "HgSe, with MgSe at 1.23 Å beneath it as cut"]}, "method": {"name": "r²SCAN+rVV10 on a slab, with HSE06 for the band edges that are marked so", "program": "dft", "known_error": "In our tests on ten faces, ionisation energies were on average 0.4 eV off in HSE06 and 0.8 in r²SCAN, and up to 1.1 and 1.7 too low (MgO), and seven faces' affinities 0.3 and 0.4 eV off on average, and up to 0.9 and 1.2; the surface energy is untested."}, "notes": ["The cut breaks 3.4 Hg–Se (2.65 Å) and 3.4 Mg–Se (2.58 Å) bonds per nm², for the two new faces together.", "The slab's two sides differ, so its energy and stress are their means, and any pair of numbers is in the order of the terminations.", "The slab is bare and stoichiometric. A learned potential (PET-OMat) chose its cut and starting positions, from which r²SCAN+rVV10 relaxed it, with its middle held. A reconstruction may have been missed.", "The values leave out spin–orbit coupling.", "The remaining notes are on the crystal's structure and ground state.", "Without spin–orbit coupling, a narrow gap in r²SCAN+rVV10 of a compound of Sb, Te, Hg or Tl can be too wide as well as too narrow."], "structure": {"cell": {"a": 4.279, "c": 6.94}, "sites": [["Mg", "1a", 0, 0, 0], ["Hg", "1b", "1/3", "2/3", 0.4892], ["Se", "1a", 0, 0, 0.6283], ["Se", "1b", "1/3", "2/3", 0.106]], "relaxed_in": "r²SCAN+rVV10", "starting_structure": "a calculated one from the Open Quantum Materials Database", "slab": {"atoms": 24, "thickness_A": 22.2, "surface_cell": {"a": 4.28, "b": 6.94, "gamma": 90.0}}}, "values": {"mean_surface_energy_J_per_m2": 0.41, "ionisation_energy_eV": [5.68, 6.0], "electron_affinity_eV": [5.01, 5.33], "ionisation_energy_hse06_eV": [5.98, 6.24], "electron_affinity_hse06_eV": [4.84, 5.1], "mean_tensile_surface_stress_averaged_over_directions_N_per_m": 0.2, "outer_atoms_move_out_from_slab_middle_A": [{"Mg": -0.64, "Se": 0.35}, {"Hg": -0.62, "Se": 0.09}]}, "ground_state": {"method": "r²SCAN+rVV10", "program": "dft", "energy_above_hull_meV_per_atom": 38, "magnetic_order": "none"}, "run_times": {"this_property": ["The learned potential PET-OMat, first guess at the structure, which DFT may not use (4 atoms): 9 s on 4 vCPUs (Intel Xeon).", "The learned potential PET-OMat, screening and relaxations of candidate slabs, 4 runs (at most 128 atoms): from 38 s (1 face) to 1.9 min (12 faces) on 16 vCPUs, summing to 4.5 min.", "r²SCAN+rVV10 single point, 16 runs: from 16 s (16 atoms, 35 k-points, cell with vacuum) to 5.8 min (56 atoms, 49 k-points, cell with vacuum) on 16 vCPUs (AMD EPYC), summing to 26 min.", "r²SCAN+rVV10 single point, 7 runs: from 13 s (4 atoms, 320 k-points) to 1.7 min (4 atoms, 1,820 k-points) on 4 vCPUs (AMD EPYC), summing to 4.2 min.", "r²SCAN+rVV10 relaxation in a fixed cell, 4 runs (cell with vacuum): from 24 s (16 atoms, 24 k-points, 6 steps) to 58 s (40 atoms, 12 k-points, 5 steps) on 16 vCPUs (AMD EPYC), summing to 2.7 min.", "r²SCAN+rVV10 single point with band energies, 2 runs (cell with vacuum): 44 s (24 atoms, 35 k-points, bands at 26 k-points) and 81 s (40 atoms, 20 k-points, bands at 20 k-points) on 16 vCPUs (AMD EPYC).", "r²SCAN+rVV10 single point with band energies, 2 runs (4 atoms, bands at 1 k-point): 9 s (196 k-points) and 9 s (240 k-points) on 4 vCPUs (AMD EPYC).", "HSE06 single point (4 atoms, 196 k-points): 11 s on 16 vCPUs (AMD EPYC).", "HSE06 single point, 2 runs (cell with vacuum): 48 s (16 atoms, 12 k-points) and 2.1 min (28 atoms, 9 k-points) on 16 vCPUs (AMD EPYC).", "Together these used 11 vCPU-hours.", "These runs were for 6 cuts of its faces together."]}}